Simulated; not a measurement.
{"formula": "SiO2", "space_group": "I-42d", "property": "point defect", "of": {"defect": "Al on Si's site"}, "method": {"name": "DD-RSH-CAM supercell at one k-point, with the atoms held where r²SCAN left them after a search in PBEsol, and corrected for its size", "program": "VASP 6.6.1, with our DFT code for the band gap and the permittivities, and pydefect 0.10.1 for the correction", "known_error": "Four deep acceptors' levels were 0.4 to 1.2 eV deeper than measured."}, "notes": ["Charges from +1 to −1 were calculated, in a supercell of 48 atoms whose images lie 9.9 Å apart. There, at one mean-value k-point, away from Γ, VASP relaxed seven defect structures with PBEsol, and then, with r²SCAN, the best at each charge that the defect held. A relaxation stops, often at its first step in the second functional, once it is predicted to gain under 4 meV more in the first or 8 meV in the second, and that gain is counted. One that runs out of steps may have up to 50 meV left. The size correction (after Kumagai and Oba) uses a static permittivity of 3.7 to 3.9 by axis.", "Only the nearest neighbours are listed, so longer bonds may be left out.", "In our tests on nine oxides of Zn, Cd or main-group metals, DD-RSH-CAM's gap was always wider than the measured one, by 0.7 eV on average. So this gap may be too wide, and levels may lie nearer one edge or both than is given.", "The remaining notes are on the crystal's structure and ground state.", "A real form can lie above another if it is made at high pressure or temperature. DFT can also misrank two forms, as r²SCAN puts rutile above anatase, and hcp Co above bcc.", "The gap in r²SCAN is typically 20 to 30% too narrow, by our tests."], "caution": "Some of these results are doubtful; see the notes after them.", "structure": {"cell": {"a": 4.951, "c": 7.315}, "sites": [["Si", "4a", 0, 0, 0], ["O", "8d", 0.0972, 0.25, 0.125]], "relaxed_in": "r²SCAN", "starting_structure": "a calculated one from the Materials Project"}, "values": {"host_band_gap_eV": 11.26, "stable_charges": [0, -1], "further_charges_may_be_stable": true, "transition_levels": [{"charges": "0/-1", "above_valence_band_eV": 4.19, "below_conduction_band_eV": 7.07}]}, "ground_state": {"method": "r²SCAN", "program": "our DFT code", "energy_above_hull_meV_per_atom": 6, "magnetic_order": "none"}, "notes_on_the_results": {"notes": ["VASP then ran DD-RSH-CAM on three of the defect's structures and on the perfect cell, with the atoms held. Those are the states that were stable in r²SCAN or might become so, and the hybrid hasn't tested any other charge. The valence-band top is the perfect cell's highest level, moved by r²SCAN's step from its k-point to the true top, and the gap of 11.3 eV is DD-RSH-CAM's by our DFT code. DD-RSH-CAM's share of exact exchange falls from 100% at short range to 47% at long range, which is the inverse of the crystal's electronic permittivity, and is half way between at 0.4 Å.", "As the Fermi level rises through the gap, the defect's charge goes from 0 to −1. (0/−1) lies 4.19 eV above the valence-band top and 7.07 eV below the conduction-band bottom. No positive state was found to be stable in the gap (but no starting structure put a second hole into the first one's distortion).", "Counting from the valence-band top, the study from r²SCAN's energies, in HSE06's gap of 7.7 eV, has (0/−1) at 2.98 eV. That puts (0/−1) 4.73 eV below HSE06's conduction-band bottom. That study's energy at a charge of 0 isn't plain r²SCAN's, whose self-interaction tends to spread a carrier. The trapped hole's energy is taken from its orbital, as calculated in the same structure without that carrier.", "At a charge of −1, it has 4 O at 1.73 Å, where Si had 4 O at 1.61 Å. At a charge of 0, with one unpaired electron and 86% of the atoms' spin on one O, it has 4 O at 1.70 to 1.84 Å, where Si had 4 O at 1.61 Å, and lies 0.3 Å off the site.", "At a charge of 0, DD-RSH-CAM leaves a force of 1.4 eV/Å, net of any in the perfect cell, on an atom, so that state might gain up to some tenths of an eV by relaxing. With self-interaction taken out, the study in r²SCAN traps a hole 2.98 eV from the valence-band top, at a charge of 0. Methods can differ by half an eV or more on such a carrier, even on one structure.", "At a charge of +1 at least one starting structure didn't settle, or rearranged the whole cell, and is left out.", "The remaining notes are on the crystal's structure and ground state.", "The crystal lies 6 meV per atom above another structure of this formula, a measured one (COD 9005017) in space group P3_221."]}, "run_times": {"this_property": ["Our DFT code, r²SCAN DFPT permittivity and Born charges with their ground state (6 atoms, 5×5×5 k-mesh, further k-points of its own for the field's response): 7 s on 4 vCPUs (AMD EPYC).", "Our DFT code, RPA@r²SCAN dielectric matrix at one q-point with its ground state (6 atoms, 2×2×2 k-mesh, 805 empty bands, 150 eV screening cutoff): 8 s on 4 vCPUs (AMD EPYC).", "Our DFT code, DD-RSH-CAM single point (6 atoms, 75 k-points): 9 s on 16 vCPUs (AMD EPYC).", "Our DFT code, r²SCAN single point (6 atoms, 5×5×5 k-mesh): 5 s on 4 vCPUs (AMD EPYC).", "Our DFT code, HSE06 single point (6 atoms, 75 k-points): 6 s on 16 vCPUs (AMD EPYC).", "Our DFT code, r²SCAN single point with band energies (6 atoms, 6×6×6 k-mesh, bands at 4 k-points): 5 s on 4 vCPUs (AMD EPYC).", "Our DFT code, r²SCAN DFPT Γ-point phonons, permittivity and Born charges with their ground state (6 atoms, 5×5×5 k-mesh, further k-points of its own for the field's response): 15 s on 4 vCPUs (AMD EPYC).", "pydefect, finite-size charge corrections, 14 runs: 1 to 4 s each on 4 vCPUs, summing to 33 s.", "Its runs, timed or not, include those on the perfect crystal, and the semilocal search for the defect's structures."]}}